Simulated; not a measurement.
{"formula": "CaCr(CO3)2", "space_group": "P-1", "property": "electric field gradients and quadrupole couplings", "method": {"name": "r²SCAN+U (U = 1 eV on Cr)", "program": "dft", "known_error": "In our tests on 74 crystals, none a known magnet or with a U, 83 quadrupole couplings lay typically 10% from the measured ones, but small ones can be far off, and in four salts with nearly degenerate d orbitals Fe's Mössbauer splittings were mostly 1.6 to 3 times too large."}, "notes": ["The gradients are for atoms at rest. Vzz is the tensor's principal value of largest size. A coupling is the size of eQVzz/h, for the isotope's tabulated quadrupole moment Q (Stone, IAEA, INDC(NDS)-0833, 2021). A site's number counts its element's sites in the structure's order.", "The gradients are those of the magnetic state, whose order, uneven filling of the orbitals or slight distortion can give a site a gradient or an asymmetry that the structure's symmetry forbids. Where it makes a site's atoms differ, the largest is given. An NQR line leaves out the hyperfine field of that order, which would split it.", "The remaining notes are on the crystal's structure and ground state.", "In our tests on oxides, the gap in r²SCAN with a U missed measured ones by 0.5 eV on average, and was about as often too wide as too narrow.", "r²SCAN+U can choose the wrong magnetic order, or give one to a crystal that really has none."], "caution": "Some of these results are doubtful; see the notes after them.", "structure": {"cell": {"a": 4.719, "b": 4.952, "c": 5.954, "alpha": 91.68, "beta": 110.49, "gamma": 117.64}, "sites": [["Ca", "1a", 0, 0, 0], ["Cr", "1g", 0, 0.5, 0.5], ["C", "2i", 0.5014, 0.7264, 0.2636], ["O", "2i", 0.2381, 0.4813, 0.2745], ["O", "2i", 0.234, 0.2949, 0.7341], ["O", "2i", 0.4998, 0.0205, 0.757]], "relaxed_in": "r²SCAN+U (U = 1 eV on Cr)", "starting_structure": "a calculated one from the Alexandria database"}, "values": {"sites": {"Ca": {"Vzz_1e21_V_per_m2": -2.16, "asymmetry": 0.68, "isotope": "43Ca", "quadrupole_coupling_size_MHz": 2.13, "highest_NQR_line_MHz": 0.433}, "Cr": {"Vzz_1e21_V_per_m2": -4.25, "asymmetry": 0.11, "isotope": "53Cr", "quadrupole_coupling_size_MHz": 15.4, "highest_NQR_line_MHz": 7.73}, "C": {"Vzz_1e21_V_per_m2": 2.9, "asymmetry": 0.24}, "O1": {"Vzz_1e21_V_per_m2": 12.7, "asymmetry": 0.86, "Vzz_axis": "towards a neighbouring C", "isotope": "17O", "quadrupole_coupling_size_MHz": 7.85, "highest_NQR_line_MHz": 2.12}, "O2": {"Vzz_1e21_V_per_m2": 12.4, "asymmetry": 0.81, "Vzz_axis": "towards a neighbouring C", "isotope": "17O", "quadrupole_coupling_size_MHz": 7.65, "highest_NQR_line_MHz": 2.09}, "O3": {"Vzz_1e21_V_per_m2": -12.2, "asymmetry": 0.89, "Vzz_axis": "at 90° to its shortest bond (to C)", "isotope": "17O", "quadrupole_coupling_size_MHz": 7.58, "highest_NQR_line_MHz": 2.04}}}, "ground_state": {"method": "r²SCAN+U", "program": "dft", "energy_above_hull_meV_per_atom": 74, "magnetic_order": "antiferromagnetic"}, "notes_on_the_results": {"notes": ["By Löwdin's projections, O1's p orbital along the axis of Vzz holds 1.43 electrons, and the two across it 1.74 each on average; O2's p orbital along the axis of Vzz holds 1.43 electrons, and the two across it 1.74 each on average; O3's p orbital along the axis of Vzz holds 1.82 electrons, and the two across it 1.53 each on average. These counts move charge from anions to cations, so they compare only between sites with like neighbours, and to about 0.03 electron. In our tests such counts followed large changes of a gradient, but not always those of about 10%.", "Where the asymmetry is near 1, Vzz's sign and axis say little.", "The remaining notes are on the crystal's structure and ground state.", "The electrons with a U may settle in several states, and this is the lowest that a search found in this cell."]}, "run_times": {"this_property": ["r²SCAN+U single point with electric field gradients (20 atoms, 192 k-points, spin-polarised): 25 s on 16 vCPUs (AMD EPYC).", "r²SCAN+U single point (20 atoms, 192 k-points, spin-polarised): 31 s on 16 vCPUs (AMD EPYC).", "Together these used 15 vCPU-minutes."]}}